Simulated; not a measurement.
{"formula": "Zr2Pt9Sb", "space_group": "P4/mmm", "property": "optical response and colour of a metal", "method": {"name": "r²SCAN", "program": "dft", "known_error": "In our tests on 21 metals, its reflectance near 633 nm missed the measured one by 4 percentage points in the median, but by 19 to 28 in copper, TiN and AuAl₂, and in an earlier test by 38 in VN."}, "notes": ["The spectrum is that of independent particles, without local fields or spin–orbit coupling. The free electrons' damping isn't calculated, but taken as 0.1 eV. The transitions between bands are smeared by 0.1 eV, and their lifetimes, which would smooth peaks and dips, are left out.", "A reflectance is a flat surface's at normal incidence, and the colour is that of its mirror reflection in daylight. They and ε are means over polarisations. The film is free-standing and has that mean ε, and the sunlight is AM1.5G. The sphere is far smaller than the wavelength, and a value for a range is a mean over photon energy.", "The lowest plasmon is taken as the first energy at which ε₁ rises through zero with an ε₂ under 2, or under 5 if that zero is sharp. The strongest peak of energy loss can lie far higher. Over 8 eV ε₁ often grazes zero, so the plasmon can be many eV wide, and another zero could have counted. Its energy hasn't been tested against measurement."], "values": {"unscreened_plasma_energy_of_free_electrons_eV": 2.17, "least_unscreened_plasma_energy_over_polarisations_eV": 1.35, "polarisation_of_plasmon_and_onset": "across c", "lowest_plasmon_eV": 12.89, "interband_onset_eV": null, "reflectance_percent": {"450 nm": 58, "550 nm": 56, "633 nm": 57, "650 nm": 57}, "permittivity_at_633_nm": {"ε1": 16, "ε2": 31}, "interband_ε2": {"0.5 eV": 16, "0.75 eV": 20, "1 eV": 28, "1.25 eV": 35, "1.5 eV": 26, "2 eV": 31, "3 eV": 28, "5 eV": 10}, "colour_CIELAB": {"L*": 80, "a*": 1, "b*": -2, "C*": 2}, "sunlight_absorbed_by_an_opaque_piece_percent": 43, "daylight_through_a_10_nm_film_percent": 13, "width_of_hyperbolic_range_eV": 0.0, "absorption_of_a_small_sphere_in_water_um2_per_um3": {"400 to 700 nm": 7.6, "700 to 1350 nm": 2.5}, "mean_interband_ε2_from_800_to_2500_nm": 26}, "structure": {"cell": {"a": 4.026, "c": 12.156}, "sites": [["Zr", "2g", 0, 0, 0.3348], ["Pt", "1c", 0.5, 0.5, 0], ["Pt", "2e", 0, 0.5, 0.5], ["Pt", "2h", 0.5, 0.5, 0.3348], ["Pt", "4i", 0, 0.5, 0.1725], ["Sb", "1a", 0, 0, 0]], "relaxed_in": "r²SCAN", "starting_structure": "a calculated one from the Alexandria database"}, "ground_state": {"method": "r²SCAN", "program": "dft", "energy_above_hull_meV_per_atom": 50, "magnetic_order": "none"}, "notes_on_the_results": {"notes": ["The free electrons' plasma energy is 2.17 eV (2.5 across c and 1.3 along c). The plasmon is given for light polarised across c, where the crystal conducts best. That polarisation's ε₁ first rises through zero at 0.37 eV, but with an ε₂ of 26 that is too damped to count as a plasmon. The lowest zero that is sharp, or has little loss, is the plasmon at 12.89 eV.", "Up to 8 eV, the mean ε₂ of the transitions between bands has local peaks of 35 at 1.2 eV and 33 at 1.8 eV. For light polarised across c, the ε₂ of the transitions between bands is already over 1 at 0.3 eV, the lowest energy that is looked at, so no onset is given. A clear window, in which it stays under 1 just above the plasmon, is looked for only where the plasmon lies under 5 eV.", "At 633 nm, depending on the polarisation, it reflects 56% across c and 58% along c, a contrast of 2 points.", "The absorption of a small sphere of it in water has no strong, clear peak between 0.5 and 5 eV, but rises to 53 μm² per μm³ by 5 eV. The sphere's plasmon needs ε₁ near −3.5 and a small ε₂.", "From 2.90 eV to 3.01 eV, ε₁ is negative for one polarisation and positive for another, and that is the widest of several such stretches. But to count as hyperbolic it has to be larger in size than ε₂ in both, and no such range is 0.05 eV wide. Within that stretch it comes nearest at 2.95 eV, where ε is −2.0 + 30i across c and 1.6 + 26i along c."]}, "run_times": {"this_property": ["r²SCAN single point with independent-particle optics (12 atoms, 324 k-points, 162-point k-mesh for the optics, 216 bands, k·p interpolation between the k-points): 2.6 min on 4 vCPUs (AMD EPYC)."]}}